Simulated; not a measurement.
{"step": "Ir(cyclo[CCH2CH2CHCHCH2CH2CH])(EtCp)* → Ir(EtCp)* + cyclo[CCH2CH2CHCHCH2CH2CH]*", "abbreviations": {"EtCp": "ethylcyclopentadienyl, C7H9"}, "face": "Ir(211)", "about": "Part of a network of reactions for the thermal atomic layer deposition of Ir on itself. The slab was cut from the crystal at rev-vdW-DF2's lattice (a = 3.859 Å), and is 8.5 Å thick, with its lowest 50% of atoms held. It has (111) terraces three atoms wide, between (100) steps. In rev-vdW-DF2's tests of this slab with Cl, CO and an adatom, a finer k-mesh than the energies' moved an energy of adsorption by up to 0.008 eV (0.4%), a wider cell (where the site was the same) by 0.009 eV (0.5%), and more held layers by 0.02 eV (1.2%), where the percentages are of those energies' mean size.", "method": "Plane-wave PAW DFT in our DFT code. rev-vdW-DF2 made the structures and vibrations, from starts that learned potentials proposed, and r²SCAN+rVV10, optB88-vdW and RPBE are single points on those structures. optB88-vdW is close kin to rev-vdW-DF2, so their agreement shows little, and RPBE has no dispersion, so it binds large fragments too weakly. A star marks what is adsorbed. Each fragment is alone in its cell on a clean face, where a film that grows is crowded and rough. Energies are electronic, with no zero-point energy unless they say so. The slab is Ir120, with its lowest 60 atoms held, in a cell of 1.82 nm² by 27.5 Å, with a dipole correction. Its k-mesh is 2×2 shifted for structures and 2×2 shifted for energies, which are extrapolated from a Gaussian smearing of 0.2 eV. Each energy had a search for lower electronic states. rev-vdW-DF2's also tested for a magnet, and the other methods have spin only where it found one. Wavenumbers are with the slab held still, so by the reduced mass the stretch of a bond to one of its atoms is too low, by up to about half where that atom is much the lighter. Reactants and products are each at their lowest found, and apart, from runs that aren't among those timed here. Atoms count as bonded within 1.22 times the sum of their covalent radii plus 0.1 Å, and hollows of different stacking aren't told apart.", "search": "The learned potential PET-MAD began 32 scans, and refined the lowest, which it also tried at 24 other places. Another learned potential climbed from 32 copies of the lowest tops. A second search began from a low pose of Ir(cyclo[CCH2CH2CHCHCH2CH2CH])(EtCp)* that DFT had relaxed. DFT tried 4 of the lowest paths, and a lower one may exist. Moves between sites and conformers are taken to be faster than the step. One calculator jumped between all these structures, which is the likely cause of any warning on its trajectory's energy.", "known_errors": ["Against 15 barriers of small molecules on Ru, Rh, Ir and NiAl, derived from measurements (three are those of functionals that match molecular beams, one of them RPBE), the mean absolute error was 0.41 eV (46% of the mean size) in rev-vdW-DF2, 0.50 (55%) in r²SCAN+rVV10, 0.35 (39%) in optB88-vdW and 0.16 (18%) in RPBE. On average rev-vdW-DF2 put the 7 from the gas 0.56 eV (77%) too low, the 5 splittings on the surface 0.29 eV (31%) too low and the 3 recombinations 0.28 eV (22%) too high. In rev-vdW-DF2, 29 differences between them of over 0.2 eV (0.87 on average) were 58% off, and 86% had the right sign. So rev-vdW-DF2 missed our pass mark (0.2 eV and 25%, with differences under 50% off and 85% right in sign). RPBE met it. Trends between faces are barely tested. No measured case had a halogen, a precursor or a large ligand, or was on Mo or a silicide.", "In all 26 whole reactions that were checked against tabulated enthalpies (of metal halides, carbonyls and RuO₄), all four methods put the way from the gaseous precursor to the film too far uphill, by a mean 1.6 to 1.9 eV a molecule (47% to 57% of the mean size). Their spread doesn't show this error, and how it's shared among the steps is unknown.", "A random 162 steps were searched again on PET-MAD alone, about three times as hard and from another seed. In rev-vdW-DF2 its top was over 0.1 eV lower (about 14% of a typical barrier) in 24, and that much higher in 11. Only 10 of the lower ones were converged saddles that lead to the products, and those were at most 0.5 eV lower.", "As a test of the program alone, VASP made r²SCAN+rVV10 single points on the same structures for 1099 steps of smaller fragments without spin. Its barriers differed from our DFT code's by a mean 0.004 eV (0.6% of their mean size), and by at most 0.03."], "outcome": "The top is a saddle that was converged on DFT's forces, with a negative curvature along its mode. DFT relaxations from its two sides gave the structures before and after it. Those could stop at 0.05 eV/Å, so either may be a shelf and no true minimum.", "top_above_the_reactants_eV": {"rev-vdW-DF2": 0.21, "r²SCAN+rVV10": 0.18, "optB88-vdW": 0.24, "RPBE": 0.22, "range": "0.06 eV, 28% of their mean size (0.06 eV without RPBE)"}, "reaction_energy_eV": {"rev-vdW-DF2": -0.47, "r²SCAN+rVV10": -0.54, "optB88-vdW": -0.53, "RPBE": -0.86, "range": "0.39 eV, 65% of their mean size (0.07 eV without RPBE)", "signs": "agree"}, "rates": {"about": "By transition-state theory, at kT/h over the highest in free energy of the top and the two sides, with no tunnelling, diffusion or count of equivalent paths. Where two fragments meet, a constant is per site, and is to be multiplied by both coverages. The adsorbate's atoms vibrate harmonically on a rigid slab, with imaginary modes and those under 50 cm⁻¹ raised to that, which understates the entropy of what is loosely bound.", "°C": [200, 300, 400], "forward": {"rev-vdW-DF2_zero_point_change_to_the_top_eV": -0.01, "rev-vdW-DF2_prefactor_over_the_top_at_300_°C_per_s": "5.8e+12", "log10_rate_constant_per_s": {"rev-vdW-DF2": [10.6, 11.0, 11.3], "r²SCAN+rVV10": [11.0, 11.3, 11.6], "optB88-vdW": [10.3, 10.8, 11.1], "RPBE": [10.6, 11.0, 11.3], "range": [0.7, 0.5, 0.5], "range_without_RPBE": [0.7, 0.5, 0.5]}}, "backward": {"rev-vdW-DF2_zero_point_change_to_the_top_eV": -0.1, "rev-vdW-DF2_prefactor_over_the_top_at_300_°C_per_s": "1.0e+12", "log10_rate_constant_per_s": {"rev-vdW-DF2": [5.8, 6.9, 7.7], "r²SCAN+rVV10": [5.4, 6.6, 7.4], "optB88-vdW": [4.9, 6.1, 7.0], "RPBE": [1.6, 3.5, 4.7], "range": [4.2, 3.4, 3.0], "range_without_RPBE": [0.9, 0.8, 0.7]}}}, "in_rev-vdW-DF2": {"apart": {"Ir(cyclo[CCH2CH2CHCHCH2CH2CH])(EtCp)*": "Ir to 5 Ir; C to 1 Ir (×4); C to 2 Ir (×2); H to 1 Ir", "Ir(EtCp)*": "Ir to 5 Ir; C to 1 Ir (×4)", "cyclo[CCH2CH2CHCHCH2CH2CH]*": "C to 2 Ir (×2); C to 1 Ir (×2); H to 1 Ir"}, "along_the_path": {"before": {"eV_against_the_top_on_the_structures_mesh": -0.01, "parting_Ir1–C19_Å": 2.31, "bonded": "Ir to 5 Ir; C to 1 Ir (×7); C to 2 Ir; H to 1 Ir"}, "top": {"eV_against_the_top_on_the_structures_mesh": 0.0, "parting_Ir1–C19_Å": 2.42, "bonded": "Ir to 5 Ir; C to 1 Ir (×8); C to 2 Ir; H to 1 Ir"}, "after": {"eV_against_the_top_on_the_structures_mesh": -0.33, "parting_Ir1–C19_Å": 2.85, "bonded": "Ir to 5 Ir; C to 1 Ir (×6); C to 2 Ir (×2); H to 1 Ir"}}, "at_the_top": {"bonds_to_the_slab_Å": {"Ir1–Ir(s)": [2.56, 2.57, 2.61, 2.74, 2.74], "C9–Ir(s)": [2.22], "C10–Ir(s)": [2.26], "C14–Ir(s)": [2.23], "C16–Ir(s)": [2.19], "C18–Ir(s)": [2.07, 2.08], "C19–Ir(s)": [2.5], "C27–Ir(s)": [2.16], "C29–Ir(s)": [2.12], "C34–Ir(s)": [2.44], "H36–Ir(s)": [1.95]}, "own_bonds_Å": {"C2–C6": 1.52, "C6–C9": 1.52, "C9–C10": 1.44, "Ir1–C12": 2.09, "C10–C12": 1.49, "C12–C14": 1.49, "C9–C16": 1.5, "C14–C16": 1.44, "Ir1–C19": 2.42, "C18–C19": 1.5, "C19–C21": 1.54, "C21–C24": 1.54, "C24–C27": 1.53, "C27–H28": 1.15, "C27–C29": 1.46, "C29–C31": 1.52, "C18–C34": 1.52, "C31–C34": 1.54, "C34–H36": 1.18}, "bader_charge_e": -0.35, "bader_charges_e": {"Ir1": 0.18, "C2": 0.02, "C6": 0.06, "C9": -0.07, "C10": -0.1, "C12": -0.12, "C14": -0.09, "C16": -0.09, "C18": -0.24, "C19": -0.14, "C21": 0.04, "C24": 0.06, "C27": -0.15, "C29": -0.07, "C31": 0.06, "C34": -0.02}, "work_function_eV": {"clean": 5.53, "with_it": 4.16}, "d_band_centre_of_the_bonded_atoms_when_clean_eV": -2.05, "largest_move_of_a_slab_atom_Å": 0.2, "wavenumbers_cm-1": "67 73 86 98 112 113 128 145 149 163 175 194 221 227 232 250 266 295 308 336 370 393 402 425 448 482 501 531 569 598 613 637 675 712 754 761 771 790 815 816 830 834 840 872 882 904 907 927 937 948 954 970 978 1003 1014 1025 1028 1056 1066 1087 1109 1136 1149 1164 1175 1180 1190 1224 1237 1243 1244 1256 1261 1275 1286 1308 1312 1325 1353 1359 1375 1380 1404 1413 1417 1431 1434 1437 2185 2384 2698 2876 2893 2896 2901 2908 2909 2958 2961 2970 2973 2976 3000 3012 3033 3075 3102 3104", "structure_Å": "Ir1 0.00 0.00 0.74; C2 -3.54 -3.73 3.07; H3 -2.99 -4.25 2.27; H4 -4.39 -4.37 3.36; H5 -2.87 -3.64 3.94; C6 -4.05 -2.37 2.60; H7 -4.55 -1.86 3.45; H8 -4.82 -2.50 1.82; C9 -2.98 -1.41 2.10; C10 -1.58 -1.51 2.39; H11 -1.11 -2.40 2.81; C12 -0.99 -0.16 2.57; H13 -0.30 0.02 3.40; C14 -2.11 0.80 2.36; H15 -2.10 1.81 2.77; C16 -3.30 0.06 2.04; H17 -4.31 0.42 2.24; C18 3.51 0.74 1.38; C19 2.18 0.17 1.79; H20 1.73 0.86 2.52; C21 2.29 -1.27 2.32; H22 2.10 -2.00 1.49; H23 1.51 -1.45 3.07; C24 3.66 -1.64 2.92; H25 3.57 -2.66 3.34; H26 3.88 -0.97 3.77; C27 4.86 -1.62 1.97; H28 5.38 -2.65 1.93; C29 5.83 -0.54 1.91; H30 6.86 -0.82 1.70; C31 5.66 0.72 2.74; H32 5.64 0.47 3.82; H33 6.55 1.36 2.59; C34 4.38 1.50 2.38; H35 3.79 1.86 3.24; H36 4.76 2.50 1.89; Ir(s) -0.25 1.38 -1.40; Ir(s) 0.31 -1.39 -1.40; Ir(s) 2.14 0.42 -0.70; Ir(s) -2.52 0.90 0.17; Ir(s) -1.95 -1.84 0.19; Ir(s) 4.03 2.27 0.10; Ir(s) 4.65 -0.49 0.15"}}, "notes": ["Whatever has over nine atoms other than H is in a wider cell than the rest. Each energy is taken against its own cell's clean slab."], "doubts": ["Some of these results are doubtful; see the notes after them."], "notes_on_the_results": {"doubts": ["Ir(cyclo[CCH2CH2CHCHCH2CH2CH])(EtCp)* has a ring that lies on the slab, and holds its Ir by only one carbon, so it's well on the way to splitting.", "Ir(EtCp)* has a ring that lies on the slab, and holds its Ir by only one carbon, so it's well on the way to splitting.", "On a rigid slab the saddle has no imaginary mode, so its lowest one is left out of the rates."]}, "run_times": ["a search for a fragment's poses with the learned potential PET-MAD (156 atoms): 1,986 s on 16 vCPUs (AMD EPYC).", "a search for a step's saddles with the learned potential PET-MAD, 2 runs (156 atoms): 2,154 to 3,457 s each on 16 vCPUs (AMD EPYC).", "rev-vdW-DF2 search for a saddle and its ends in our DFT code, with the learned potential PET-MAD choosing the steps, 3 runs (156 atoms): 3,854 to 20,325 s each on 16 vCPUs (AMD EPYC, Intel Xeon).", "rev-vdW-DF2 relaxation of a slab in our DFT code (120 atoms): 117 s on 16 vCPUs (AMD EPYC).", "rev-vdW-DF2 single point on a slab in our DFT code, with a search for lower electronic states, 3 runs (120 to 156 atoms): 104 to 1,017 s each on 16 vCPUs (AMD EPYC, Intel Xeon).", "r²SCAN+rVV10 single point on a slab in our DFT code, with a search for lower electronic states, 2 runs (120 to 156 atoms): 311 to 833 s each on 16 vCPUs (AMD EPYC, Intel Xeon).", "optB88-vdW single point on a slab in our DFT code, with a search for lower electronic states, 2 runs (120 to 156 atoms): 120 to 344 s each on 16 vCPUs (AMD EPYC, Intel Xeon).", "RPBE single point on a slab in our DFT code, with a search for lower electronic states, 2 runs (120 to 156 atoms): 76 to 118 s each on 16 vCPUs (AMD EPYC).", "searches for saddles and their ends with a learned potential, and not DFT (156 atoms): 27 s on one shared H100.", "rev-vdW-DF2 relaxation of a held top in our DFT code, with the learned potential PET-MAD choosing the steps (156 atoms): 371 s on 16 vCPUs (AMD EPYC).", "rev-vdW-DF2 force constants of an adsorbate by finite differences in our DFT code, 6 runs (156 atoms): 1,895 to 5,561 s each on 16 vCPUs (AMD EPYC, Intel Xeon)."]}